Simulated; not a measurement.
{"material": "amorphous CaO on GaAs", "family": "amorphous insulators on silicon, germanium and other cubic channels", "design": {"channel": "GaAs", "host": "Ca", "guest": null, "share": 0.1, "nitrogen": 0}, "what": "one periodic stack of amorphous CaO and GaAs(001), with two interfaces", "formula": "Ca71Ga48As40O83", "method": "A stack is periodic, with two abrupt interfaces on GaAs(001), and has no native oxide, interlayer, hydrogen or fixed charge. Both of the channel's faces end in Ga. The insulator has just enough extra anions to take the electrons of the faces' cut bonds. The insulator was melted and quenched between the faces by the learned potential PET-MAD, with every mass set to 25 u, under restraints that keep the channel whole, its back bonds free of anions, the anions apart and the film unpolarised. Then r²SCAN relaxed it for up to about eight steps at one k-point, with the channel's inner planes held, and lined up the two sides by the potentials at their atoms. The insulator's edges are medians over 6 cells of the glass alone, which PET-MAD quenched and r²SCAN relaxed. They are from PBE0 with 1/ε∞ of exact exchange, in one snapshot of PET-MAD's zero-point and 300 K vibrations. The channel's edges are HSE06's at r²SCAN's lattice, with the valence edge raised as spin–orbit coupling raises r²SCAN's. The code is our DFT code, but for the channel's lattice and spin–orbit shift and the glass's ε∞, which are VASP's.", "check_against_measurements": {"summary": "This method failed its check, against internal photoemission from one group on 12 channels and photoemission from seven groups on silicon. Between channels, a change in the insulator's conduction edge over the channel's valence edge was 0.68 eV off (root mean square), where 0.5 was allowed and predicting no change gives 0.70. A change of insulator was 0.69 eV off for electrons, against 0.64, and 0.87 for holes, against 0.92. Without silica, both were about twice as far off as predicting no change. Against internal photoemission, the conduction edges of insulators other than silica lay 0.5 eV too low on silicon, on average, and 0.5 eV too high on germanium. Barriers for holes were 0.7 eV too high on average, and Al₂O₃'s and HfO₂'s on silicon 0.9 to 2.3 eV too high. Nine of the alloy channels weren't compared, SiGe among them. The channel's gap, which the barrier for electrons subtracts, is unchecked, as are the density, the permittivity and the bonds.", "properties": {}}, "caveats": ["The potential feels no long-range field, and it sets where the ions near the interface end up, and so the interface's dipole. Melting eight pairs again in r²SCAN moved their mean barriers by up to 0.7 eV, and the standard errors leave that out.", "A stack has a gap if r²SCAN gives it over 0.3 eV at its one k-point. The others are averaged in, and the mean is unsound if they are the majority.", "By our own rule, a cell is partly crystallised if its cations' strongest Bragg peak is over half a perfect crystal's. Glassy ones have 0.15 to 0.4 of it, and some lie between.", "The hybrid's gaps of these glasses can miss those of real films by about 2 eV either way. Silica's is 9.9 eV against a measured 8.9 (Afanas'ev and Stesmans, 2000)."], "this_stack": {"electron_barrier_ev": 1.438, "hole_barrier_ev": 2.099, "r2scan_gap_at_one_k_point_ev": 1.888}, "mean_of_all_stacks": {"electron_barrier_ev": 1.295, "hole_barrier_ev": 2.241, "percent_with_a_gap": 100.0}, "partly_crystallised": false, "strongest_bragg_peak_of_the_cations": 0.211, "mean_atom_of_the_channel_faces": {"bonds_to_insulator_anions": 2.062, "bonds_to_insulator_cations": 0.25, "bonds_along_the_face": 0.0, "share_with_under_four_bonds": 0.0}, "largest_force_left_ev_angstrom": 0.393, "quench_ps": 13.8, "structure_from_learned_potential": {"lattice_angstrom": [[11.336, 0.0, 0.0], [0.0, 11.336, 0.0], [0.0, 0.0, 42.281]], "sites_fractional": [["Ga", 0.989, 0.9848, 0.3354], ["Ga", 0.2672, 0.2644, 0.3372], ["Ga", 0.0128, 0.4941, 0.3345], ["Ga", 0.2286, 0.7219, 0.3375], ["Ga", 0.522, 0.0225, 0.3381], ["Ga", 0.7292, 0.2437, 0.3367], ["Ga", 0.4698, 0.4983, 0.3385], ["Ga", 0.7631, 0.7763, 0.3333], ["As", 0.1235, 0.3614, 0.3021], ["As", 0.3781, 0.1255, 0.3025], ["As", 0.1272, 0.8715, 0.3022], ["As", 0.3741, 0.6321, 0.3026], ["As", 0.6172, 0.3832, 0.3036], ["As", 0.8719, 0.1277, 0.3044], ["As", 0.6227, 0.8834, 0.3023], ["As", 0.877, 0.6254, 0.3013], ["Ga", 0.9948, 0.245, 0.2683], ["Ga", 0.2512, 0.0002, 0.2686], ["Ga", 0.0005, 0.7503, 0.2677], ["Ga", 0.2491, 0.4984, 0.2692], ["Ga", 0.5011, 0.2521, 0.2684], ["Ga", 0.7524, 0.0035, 0.2685], ["Ga", 0.5013, 0.7533, 0.2684], ["Ga", 0.7486, 0.501, 0.2688], ["As", 0.125, 0.125, 0.2346], ["As", 0.375, 0.375, 0.2346], ["As", 0.125, 0.625, 0.2346], ["As", 0.375, 0.875, 0.2346], ["As", 0.625, 0.125, 0.2346], ["As", 0.875, 0.375, 0.2346], ["As", 0.625, 0.625, 0.2346], ["As", 0.875, 0.875, 0.2346], ["Ga", 0.0, 0.0, 0.2011], ["Ga", 0.25, 0.25, 0.2011], ["Ga", 0.0, 0.5, 0.2011], ["Ga", 0.25, 0.75, 0.2011], ["Ga", 0.5, 0.0, 0.2011], ["Ga", 0.75, 0.25, 0.2011], ["Ga", 0.5, 0.5, 0.2011], ["Ga", 0.75, 0.75, 0.2011], ["As", 0.125, 0.375, 0.1676], ["As", 0.375, 0.125, 0.1676], ["As", 0.125, 0.875, 0.1676], ["As", 0.375, 0.625, 0.1676], ["As", 0.625, 0.375, 0.1676], ["As", 0.875, 0.125, 0.1676], ["As", 0.625, 0.875, 0.1676], ["As", 0.875, 0.625, 0.1676], ["Ga", 0.0, 0.25, 0.1341], ["Ga", 0.25, 0.0, 0.1341], ["Ga", 0.0, 0.75, 0.1341], ["Ga", 0.25, 0.5, 0.1341], ["Ga", 0.5, 0.25, 0.1341], ["Ga", 0.75, 0.0, 0.1341], ["Ga", 0.5, 0.75, 0.1341], ["Ga", 0.75, 0.5, 0.1341], ["As", 0.125, 0.125, 0.1005], ["As", 0.375, 0.375, 0.1005], ["As", 0.125, 0.625, 0.1005], ["As", 0.375, 0.875, 0.1005], ["As", 0.625, 0.125, 0.1005], ["As", 0.875, 0.375, 0.1005], ["As", 0.625, 0.625, 0.1005], ["As", 0.875, 0.875, 0.1005], ["Ga", 0.0018, 0.9986, 0.0665], ["Ga", 0.2528, 0.249, 0.0662], ["Ga", 0.0026, 0.4961, 0.067], ["Ga", 0.2567, 0.7451, 0.0664], ["Ga", 0.5013, 0.9984, 0.0658], ["Ga", 0.7571, 0.2468, 0.0669], ["Ga", 0.497, 0.5022, 0.0661], ["Ga", 0.7467, 0.7545, 0.0667], ["As", 0.1251, 0.37, 0.0316], ["As", 0.3838, 0.1309, 0.0311], ["As", 0.1386, 0.8808, 0.0327], ["As", 0.3869, 0.6344, 0.0313], ["As", 0.6296, 0.3714, 0.0338], ["As", 0.8822, 0.124, 0.032], ["As", 0.6239, 0.8744, 0.0305], ["As", 0.8804, 0.6304, 0.0347], ["Ga", 0.0289, 0.2184, 0.9961], ["Ga", 0.2542, 0.0174, 0.9966], ["Ga", 0.0282, 0.7377, 0.0022], ["Ga", 0.2458, 0.5143, 0.0024], ["Ga", 0.5329, 0.234, 0.9972], ["Ga", 0.7405, 0.014, 0.9982], ["Ga", 0.5379, 0.7536, 0.9852], ["Ga", 0.7409, 0.5114, 0.003], ["O", 0.9332, 0.1107, 0.524], ["Ca", 0.7353, 0.4631, 0.5648], ["Ca", 0.4571, 0.0848, 0.5113], ["O", 0.5815, 0.4968, 0.9126], ["Ca", 0.9876, 0.9521, 0.6392], ["O", 0.2445, 0.0033, 0.4231], ["O", 0.3183, 0.7907, 0.5883], ["Ca", 0.9035, 0.1526, 0.7679], ["O", 0.1186, 0.3768, 0.4205], ["Ca", 0.9082, 0.3601, 0.4175], ["O", 0.4344, 0.691, 0.9553], ["Ca", 0.2189, 0.5368, 0.9143], ["Ca", 0.7997, 0.4719, 0.4851], ["Ca", 0.2567, 0.7602, 0.9608], ["Ca", 0.1286, 0.2715, 0.7487], ["Ca", 0.0051, 0.2886, 0.5061], ["Ca", 0.894, 0.0942, 0.4711], ["O", 0.3948, 0.4368, 0.6304], ["O", 0.1745, 0.4228, 0.5034], ["Ca", 0.1568, 0.8267, 0.4221], ["O", 0.8223, 0.3059, 0.8978], ["Ca", 0.2616, 0.2695, 0.5348], ["Ca", 0.5068, 0.0496, 0.8671], ["O", 0.1616, 0.5591, 0.5955], ["O", 0.399, 0.266, 0.4943], ["Ca", 0.1197, 0.0686, 0.8264], ["Ca", 0.5823, 0.8117, 0.3962], ["O", 0.6327, 0.1205, 0.9809], ["Ca", 0.6511, 0.9308, 0.4681], ["Ca", 0.3016, 0.828, 0.5383], ["O", 0.1109, 0.095, 0.7732], ["Ca", 0.0172, 0.5549, 0.6326], ["O", 0.0162, 0.7185, 0.549], ["O", 0.7546, 0.2454, 0.7402], ["O", 0.8673, 0.3927, 0.5315], ["O", 0.102, 0.9674, 0.5977], ["Ca", 0.2328, 0.5032, 0.3942], ["Ca", 0.8796, 0.9441, 0.4043], ["O", 0.9765, 0.7735, 0.4148], ["O", 0.7543, 0.4175, 0.808], ["Ca", 0.0834, 0.0751, 0.5559], ["O", 0.1428, 0.1187, 0.9783], ["Ca", 0.4838, 0.3054, 0.5967], ["O", 0.045, 0.2168, 0.8559], ["O", 0.6456, 0.1059, 0.4981], ["Ca", 0.3805, 0.7498, 0.4664], ["Ca", 0.121, 0.7654, 0.5926], ["O", 0.2827, 0.4575, 0.9629], ["Ca", 0.2608, 0.9836, 0.3681], ["Ca", 0.7541, 0.9198, 0.9155], ["Ca", 0.6498, 0.2629, 0.8134], ["Ca", 0.1346, 0.5787, 0.4712], ["Ca", 0.5961, 0.2789, 0.4733], ["O", 0.2512, 0.7786, 0.3771], ["O", 0.9641, 0.7532, 0.6261], ["O", 0.6678, 0.2824, 0.5766], ["O", 0.1521, 0.0003, 0.667], ["O", 0.0168, 0.524, 0.9141], ["O", 0.336, 0.1884, 0.6227], ["Ca", 0.5682, 0.2922, 0.8999], ["O", 0.4073, 0.6813, 0.5152], ["O", 0.6707, 0.0967, 0.9036], ["O", 0.0951, 0.2766, 0.5655], ["Ca", 0.7103, 0.1577, 0.4065], ["O", 0.7604, 0.3102, 0.3749], ["O", 0.6308, 0.6169, 0.9872], ["O", 0.1771, 0.7989, 0.4774], ["O", 0.731, 0.7125, 0.3725], ["Ca", 0.3971, 0.4756, 0.5113], ["Ca", 0.0294, 0.3197, 0.902], ["O", 0.5311, 0.2254, 0.4256], ["Ca", 0.856, 0.126, 0.8711], ["Ca", 0.9782, 0.7887, 0.5002], ["O", 0.1967, 0.7466, 0.9113], ["O", 0.9828, 0.7906, 0.9626], ["Ca", 0.2428, 0.3196, 0.46], ["O", 0.5278, 0.5044, 0.3793], ["Ca", 0.9947, 0.7359, 0.9084], ["O", 0.0618, 0.0119, 0.3728], ["O", 0.893, 0.5037, 0.5948], ["O", 0.3697, 0.4036, 0.5613], ["O", 0.9327, 0.4961, 0.3716], ["Ca", 0.2692, 0.9983, 0.6226], ["O", 0.2274, 0.3464, 0.903], ["Ca", 0.2215, 0.0076, 0.4775], ["O", 0.9789, 0.3435, 0.7751], ["Ca", 0.7888, 0.7217, 0.9643], ["O", 0.344, 0.4017, 0.3517], ["O", 0.5829, 0.7323, 0.45], ["O", 0.9061, 0.1338, 0.4177], ["O", 0.8159, 0.4982, 0.9648], ["O", 0.4929, 0.2952, 0.9588], ["Ca", 0.0346, 0.5083, 0.553], ["O", 0.9044, 0.146, 0.645], ["O", 0.9411, 0.6134, 0.4781], ["O", 0.2397, 0.2292, 0.7052], ["O", 0.3987, 0.1361, 0.909], ["Ca", 0.9286, 0.2933, 0.6057], ["O", 0.8247, 0.2884, 0.4688], ["O", 0.8192, 0.1579, 0.8193], ["O", 0.1299, 0.621, 0.9868], ["O", 0.2689, 0.0402, 0.531], ["Ca", 0.5534, 0.5383, 0.4363], ["O", 0.1303, 0.5989, 0.3501], ["Ca", 0.7627, 0.2007, 0.5344], ["O", 0.9749, 0.2721, 0.9576], ["O", 0.1138, 0.1714, 0.4696], ["O", 0.4602, 0.9533, 0.3734], ["Ca", 0.5092, 0.0141, 0.941], ["Ca", 0.4801, 0.2881, 0.3794], ["O", 0.9421, 0.9593, 0.8997], ["Ca", 0.3004, 0.2551, 0.9451], ["Ca", 0.3568, 0.2965, 0.6662], ["Ca", 0.6014, 0.6683, 0.5086], ["Ca", 0.5639, 0.7108, 0.9125], ["Ca", 0.1609, 0.0456, 0.719], ["Ca", 0.1073, 0.1568, 0.411], ["Ca", 0.965, 0.6975, 0.37], ["Ca", 0.0845, 0.1976, 0.6675], ["Ca", 0.4416, 0.0448, 0.4242], ["Ca", 0.8244, 0.1851, 0.6937], ["O", 0.5875, 0.4808, 0.4887], ["O", 0.7098, 0.6513, 0.5496], ["Ca", 0.8094, 0.4155, 0.76], ["Ca", 0.7324, 0.5084, 0.3758], ["Ca", 0.2968, 0.9211, 0.8967], ["O", 0.6688, 0.9671, 0.4168], ["O", 0.8796, 0.8748, 0.3498], ["O", 0.2818, 0.189, 0.3752], ["Ca", 0.4924, 0.4955, 0.9596], ["Ca", 0.7814, 0.2025, 0.9442], ["Ca", 0.3566, 0.5875, 0.5944], ["O", 0.4924, 0.8846, 0.896], ["O", 0.3164, 0.5627, 0.4433], ["Ca", 0.8249, 0.6982, 0.4413], ["O", 0.3132, 0.9509, 0.9604], ["Ca", 0.7838, 0.503, 0.9106], ["Ca", 0.9221, 0.3358, 0.8255], ["O", 0.5089, 0.2407, 0.8507], ["O", 0.6091, 0.1468, 0.3542], ["O", 0.4318, 0.9519, 0.4729], ["O", 0.8287, 0.0096, 0.9617], ["Ca", 0.3064, 0.2246, 0.8674], ["Ca", 0.8562, 0.7054, 0.5816], ["Ca", 0.0058, 0.4734, 0.965], ["O", 0.7524, 0.5126, 0.4287], ["Ca", 0.2162, 0.3624, 0.6044], ["O", 0.8451, 0.8881, 0.4684], ["O", 0.2853, 0.0333, 0.8523], ["O", 0.0665, 0.3618, 0.6394], ["Ca", 0.0116, 0.9855, 0.9484], ["O", 0.7832, 0.7114, 0.9121], ["O", 0.6275, 0.8431, 0.956], ["O", 0.9935, 0.1588, 0.7158]]}, "structure_after_r2scan": {"lattice_angstrom": [[11.336, 0.0, 0.0], [0.0, 11.336, 0.0], [0.0, 0.0, 42.281]], "sites_fractional": [["Ga", 0.993, 0.9936, 0.3313], ["Ga", 0.2693, 0.2611, 0.3405], ["Ga", 0.0102, 0.501, 0.3328], ["Ga", 0.2224, 0.7247, 0.337], ["Ga", 0.5173, 0.0266, 0.3388], ["Ga", 0.7312, 0.2413, 0.3393], ["Ga", 0.4684, 0.4959, 0.3377], ["Ga", 0.7686, 0.7802, 0.3314], ["As", 0.1241, 0.3594, 0.3039], ["As", 0.3753, 0.1273, 0.3032], ["As", 0.1291, 0.873, 0.3006], ["As", 0.3718, 0.6331, 0.303], ["As", 0.6196, 0.3817, 0.3043], ["As", 0.8677, 0.132, 0.3032], ["As", 0.6202, 0.8856, 0.3027], ["As", 0.8762, 0.6274, 0.2999], ["Ga", 0.9964, 0.2474, 0.2684], ["Ga", 0.2534, 0.0018, 0.2682], ["Ga", 0.0009, 0.7508, 0.267], ["Ga", 0.2478, 0.4965, 0.2699], ["Ga", 0.5014, 0.2521, 0.269], ["Ga", 0.7504, 0.0035, 0.2685], ["Ga", 0.5011, 0.7531, 0.2688], ["Ga", 0.7476, 0.4997, 0.2685], ["As", 0.125, 0.125, 0.2346], ["As", 0.375, 0.375, 0.2346], ["As", 0.125, 0.625, 0.2346], ["As", 0.375, 0.875, 0.2346], ["As", 0.625, 0.125, 0.2346], ["As", 0.875, 0.375, 0.2346], ["As", 0.625, 0.625, 0.2346], ["As", 0.875, 0.875, 0.2346], ["Ga", 0.0, 0.0, 0.2011], ["Ga", 0.25, 0.25, 0.2011], ["Ga", 0.0, 0.5, 0.2011], ["Ga", 0.25, 0.75, 0.2011], ["Ga", 0.5, 0.0, 0.2011], ["Ga", 0.75, 0.25, 0.2011], ["Ga", 0.5, 0.5, 0.2011], ["Ga", 0.75, 0.75, 0.2011], ["As", 0.125, 0.375, 0.1676], ["As", 0.375, 0.125, 0.1676], ["As", 0.125, 0.875, 0.1676], ["As", 0.375, 0.625, 0.1676], ["As", 0.625, 0.375, 0.1676], ["As", 0.875, 0.125, 0.1676], ["As", 0.625, 0.875, 0.1676], ["As", 0.875, 0.625, 0.1676], ["Ga", 0.0, 0.25, 0.1341], ["Ga", 0.25, 0.0, 0.1341], ["Ga", 0.0, 0.75, 0.1341], ["Ga", 0.25, 0.5, 0.1341], ["Ga", 0.5, 0.25, 0.1341], ["Ga", 0.75, 0.0, 0.1341], ["Ga", 0.5, 0.75, 0.1341], ["Ga", 0.75, 0.5, 0.1341], ["As", 0.125, 0.125, 0.1005], ["As", 0.375, 0.375, 0.1005], ["As", 0.125, 0.625, 0.1005], ["As", 0.375, 0.875, 0.1005], ["As", 0.625, 0.125, 0.1005], ["As", 0.875, 0.375, 0.1005], ["As", 0.625, 0.625, 0.1005], ["As", 0.875, 0.875, 0.1005], ["Ga", 0.001, 0.9989, 0.0666], ["Ga", 0.2522, 0.2489, 0.0663], ["Ga", 0.0021, 0.4962, 0.0669], ["Ga", 0.256, 0.7454, 0.0665], ["Ga", 0.5016, 0.9979, 0.0659], ["Ga", 0.7561, 0.247, 0.0669], ["Ga", 0.4974, 0.502, 0.0661], ["Ga", 0.7463, 0.7547, 0.067], ["As", 0.123, 0.3683, 0.0317], ["As", 0.3813, 0.129, 0.0317], ["As", 0.1352, 0.8792, 0.0332], ["As", 0.3848, 0.6329, 0.0311], ["As", 0.627, 0.3694, 0.0338], ["As", 0.8801, 0.1236, 0.0322], ["As", 0.621, 0.8712, 0.0308], ["As", 0.8776, 0.6292, 0.0351], ["Ga", 0.0263, 0.2172, 0.9959], ["Ga", 0.2498, 0.015, 0.9977], ["Ga", 0.0252, 0.7356, 0.0025], ["Ga", 0.2424, 0.5125, 0.0021], ["Ga", 0.5279, 0.2315, 0.9974], ["Ga", 0.7364, 0.0127, 0.9993], ["Ga", 0.5294, 0.7464, 0.986], ["Ga", 0.738, 0.5104, 0.0034], ["O", 0.9451, 0.0909, 0.5154], ["Ca", 0.7349, 0.4344, 0.5623], ["Ca", 0.4585, 0.0991, 0.5104], ["O", 0.5796, 0.4954, 0.9125], ["Ca", 0.9844, 0.9294, 0.636], ["O", 0.2293, 0.9969, 0.4229], ["O", 0.3133, 0.783, 0.59], ["Ca", 0.8919, 0.1329, 0.766], ["O", 0.116, 0.4108, 0.4253], ["Ca", 0.9102, 0.4048, 0.4157], ["O", 0.4275, 0.6843, 0.9552], ["Ca", 0.2122, 0.5338, 0.9137], ["Ca", 0.7985, 0.473, 0.4822], ["Ca", 0.251, 0.7583, 0.9603], ["Ca", 0.1154, 0.2513, 0.7458], ["Ca", 0.9901, 0.2596, 0.487], ["Ca", 0.8444, 0.025, 0.4739], ["O", 0.3962, 0.4168, 0.6314], ["O", 0.1773, 0.4312, 0.5037], ["Ca", 0.1461, 0.8233, 0.4248], ["O", 0.8067, 0.3051, 0.8984], ["Ca", 0.2501, 0.2761, 0.5302], ["Ca", 0.5079, 0.0468, 0.8695], ["O", 0.1619, 0.5433, 0.596], ["O", 0.414, 0.286, 0.4972], ["Ca", 0.111, 0.0685, 0.8259], ["Ca", 0.5946, 0.8328, 0.3944], ["O", 0.6288, 0.1181, 0.9817], ["Ca", 0.6171, 0.9194, 0.467], ["Ca", 0.3268, 0.8365, 0.5411], ["O", 0.0996, 0.0813, 0.7727], ["Ca", 0.019, 0.5343, 0.6314], ["O", 0.9958, 0.6793, 0.5487], ["O", 0.7464, 0.2193, 0.7354], ["O", 0.8649, 0.367, 0.5255], ["O", 0.0954, 0.9493, 0.5935], ["Ca", 0.2411, 0.5119, 0.393], ["Ca", 0.8898, 0.967, 0.3969], ["O", 0.9604, 0.7988, 0.4156], ["O", 0.7359, 0.4004, 0.8011], ["Ca", 0.0877, 0.0707, 0.5534], ["O", 0.1406, 0.1171, 0.9786], ["Ca", 0.4777, 0.2882, 0.5951], ["O", 0.0241, 0.2159, 0.8542], ["O", 0.6543, 0.101, 0.4953], ["Ca", 0.3762, 0.7484, 0.4663], ["Ca", 0.1137, 0.7437, 0.5883], ["O", 0.275, 0.4539, 0.9624], ["Ca", 0.2502, 0.9833, 0.3691], ["Ca", 0.7481, 0.9175, 0.9166], ["Ca", 0.633, 0.2475, 0.8103], ["Ca", 0.1309, 0.5627, 0.467], ["Ca", 0.5987, 0.2914, 0.475], ["O", 0.2291, 0.7808, 0.3773], ["O", 0.9626, 0.7306, 0.6244], ["O", 0.6556, 0.2574, 0.5713], ["O", 0.1456, 0.9758, 0.6652], ["O", 0.0099, 0.5221, 0.9139], ["O", 0.3296, 0.1694, 0.6228], ["Ca", 0.5806, 0.2957, 0.8978], ["O", 0.4294, 0.6988, 0.5152], ["O", 0.6659, 0.0929, 0.9037], ["O", 0.0927, 0.2655, 0.5671], ["Ca", 0.7327, 0.1792, 0.4189], ["O", 0.7634, 0.3078, 0.3777], ["O", 0.6264, 0.6124, 0.9868], ["O", 0.1723, 0.7926, 0.4778], ["O", 0.7363, 0.7203, 0.3709], ["Ca", 0.4134, 0.4865, 0.5154], ["Ca", 0.0195, 0.3189, 0.9004], ["O", 0.5277, 0.2346, 0.4282], ["Ca", 0.8457, 0.1229, 0.8702], ["Ca", 0.9732, 0.7599, 0.5021], ["O", 0.1902, 0.7453, 0.9107], ["O", 0.9796, 0.79, 0.9631], ["Ca", 0.2757, 0.3446, 0.4591], ["O", 0.5267, 0.5059, 0.3784], ["Ca", 0.9889, 0.7364, 0.9092], ["O", 0.0562, 0.0433, 0.3684], ["O", 0.8901, 0.4711, 0.5946], ["O", 0.3649, 0.3997, 0.5627], ["O", 0.9276, 0.5057, 0.3697], ["Ca", 0.2633, 0.9749, 0.6204], ["O", 0.2183, 0.3429, 0.9019], ["Ca", 0.2184, 0.005, 0.4787], ["O", 0.9625, 0.3254, 0.7709], ["Ca", 0.7838, 0.7237, 0.9658], ["O", 0.3461, 0.399, 0.3525], ["O", 0.5634, 0.7461, 0.4424], ["O", 0.9312, 0.1085, 0.4313], ["O", 0.8152, 0.4975, 0.9656], ["O", 0.4867, 0.2902, 0.9589], ["Ca", 0.0347, 0.4734, 0.5497], ["O", 0.9046, 0.1227, 0.6428], ["O", 0.9408, 0.6035, 0.4719], ["O", 0.2334, 0.2017, 0.7045], ["O", 0.3874, 0.1254, 0.9093], ["Ca", 0.9371, 0.2744, 0.6062], ["O", 0.8081, 0.2995, 0.4586], ["O", 0.8028, 0.1484, 0.8175], ["O", 0.1271, 0.62, 0.987], ["O", 0.2776, 0.0407, 0.5316], ["Ca", 0.5476, 0.5502, 0.4348], ["O", 0.1281, 0.5994, 0.3494], ["Ca", 0.7733, 0.182, 0.5335], ["O", 0.9704, 0.2685, 0.9572], ["O", 0.1678, 0.1905, 0.4695], ["O", 0.4561, 0.9618, 0.375], ["Ca", 0.5005, 0.0095, 0.9426], ["Ca", 0.4968, 0.293, 0.3803], ["O", 0.9344, 0.9596, 0.9004], ["Ca", 0.2939, 0.252, 0.9448], ["Ca", 0.3508, 0.2757, 0.6662], ["Ca", 0.6267, 0.681, 0.5118], ["Ca", 0.5583, 0.7089, 0.9135], ["Ca", 0.1522, 0.0207, 0.7178], ["Ca", 0.1127, 0.1605, 0.4151], ["Ca", 0.9651, 0.7061, 0.3711], ["Ca", 0.0855, 0.1725, 0.6659], ["Ca", 0.4171, 0.065, 0.423], ["Ca", 0.8211, 0.155, 0.6904], ["O", 0.5961, 0.4959, 0.4882], ["O", 0.6875, 0.6214, 0.5564], ["Ca", 0.7935, 0.3923, 0.7538], ["Ca", 0.7266, 0.5174, 0.3734], ["Ca", 0.2906, 0.9215, 0.8958], ["O", 0.702, 0.9728, 0.4214], ["O", 0.89, 0.8769, 0.3462], ["O", 0.2899, 0.1904, 0.3795], ["Ca", 0.4876, 0.49, 0.9592], ["Ca", 0.7764, 0.1978, 0.9451], ["Ca", 0.3551, 0.5732, 0.5971], ["O", 0.4858, 0.8808, 0.8964], ["O", 0.3282, 0.5591, 0.4428], ["Ca", 0.8105, 0.7122, 0.4404], ["O", 0.3113, 0.9467, 0.9622], ["Ca", 0.7819, 0.5049, 0.9122], ["Ca", 0.9039, 0.3262, 0.8211], ["O", 0.5059, 0.2352, 0.8509], ["O", 0.6096, 0.1461, 0.3546], ["O", 0.4206, 0.9658, 0.472], ["O", 0.8226, 0.004, 0.9625], ["Ca", 0.3068, 0.2198, 0.8678], ["Ca", 0.8462, 0.6715, 0.5832], ["Ca", 0.005, 0.4704, 0.9652], ["O", 0.7483, 0.5301, 0.4257], ["Ca", 0.2179, 0.3459, 0.6041], ["O", 0.7904, 0.8326, 0.4848], ["O", 0.2734, 0.0334, 0.852], ["O", 0.0709, 0.3436, 0.6405], ["Ca", 0.0068, 0.9857, 0.9491], ["O", 0.779, 0.7116, 0.9135], ["O", 0.6183, 0.8389, 0.9568], ["O", 0.9874, 0.1329, 0.7138]]}, "definitions": "The barrier for holes is the channel's valence edge less the insulator's, and that for electrons is the insulator's conduction edge less the channel's. By our own rule, the glass's valence edge passes over one filled level for every 20 anions, which in oxides usually puts it 0.2 to 0.7 eV under the highest, and with nitrogen can put it further. Its conduction edge passes over up to as many empty levels that are spread over fewer than ten atoms.", "run_times": ["r²SCAN and HSE06 on the channel's crystal in our DFT code (8 atoms): 46 s on 16 vCPUs (Intel Xeon).", "melt, quench and vibrations of the glass with PET-MAD, 6 runs (112 atoms): 1,870 to 2,284 s each on 4 vCPUs (AMD EPYC).", "r²SCAN relaxation of the glass in our DFT code, 6 runs (112 atoms): 133 to 741 s each on 16 vCPUs (AMD EPYC).", "levels of the glass in our DFT code, once with HSE06 and twice with dielectric-dependent PBE0, 6 runs (112 atoms): 326 to 710 s each on 16 vCPUs (AMD EPYC, Intel Xeon).", "melt and quench of the insulator on the channel with PET-MAD, 10 runs (242 atoms): 567 to 1,224 s each on 16 vCPUs (AMD EPYC, Intel Xeon).", "r²SCAN relaxation of the stack in our DFT code, 10 runs (242 atoms): 323 to 1,012 s each on 16 vCPUs (AMD EPYC, Intel Xeon)."]}